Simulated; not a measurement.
{"formula": "Ag5Hg4P8Cl5", "space_group": "C2/m", "property": "surface energy and band edges", "of": {"face": "(0 0 1)", "termination": "half a plane of Ag, with 2 Cl at 0.15 Å beneath it as cut"}, "method": {"name": "r²SCAN on a slab, with HSE06 for the band edges that are marked so", "program": "dft", "known_error": "In our tests on ten faces, ionisation energies were on average 0.4 eV off in HSE06 and 0.8 in r²SCAN, and up to 1.1 and 1.7 too low (MgO), and seven faces' affinities 0.3 and 0.4 eV off on average, and up to 0.9 and 1.2; the surface energy is untested."}, "notes": ["The cut leaves half of one plane on each side, and a face that ends in a whole plane can have very different values.", "The cut breaks 6.3 Ag–Cl (2.70 to 3.15 Å) and 5.0 Ag–P (2.43 to 2.45 Å) bonds per nm², besides 5.0 Hg–Cl (3.16 Å) and 1.3 Ag–Ag (3.19 Å) contacts, for the two new faces together.", "The slab is bare and stoichiometric. A learned potential (PET-OMat) chose its cut and starting positions, from which r²SCAN relaxed it, with its middle held. A reconstruction may have been missed.", "The values leave out spin–orbit coupling.", "The remaining notes are on the crystal's structure and ground state.", "r²SCAN puts Cu's and Ag's filled d levels too high, so such a compound's gap is typically 0.6 to 1.1 eV too narrow, and can close."], "caution": "Some of these results are doubtful; see the notes after them.", "structure": {"cell": {"a": 14.527, "b": 11.011, "c": 6.302, "beta": 104.12}, "sites": [["Ag", "2a", 0, 0, 0], ["Ag", "4g", 0, 0.3553, 0], ["Ag", "4i", 0.2938, 0, 0.0547], ["Hg", "8j", 0.1542, 0.1716, 0.5321], ["P", "4i", 0.2595, 0, 0.6583], ["P", "4i", 0.3577, 0, 0.445], ["P", "8j", 0.0526, 0.3477, 0.4006], ["Cl", "2c", 0, 0, 0.5], ["Cl", "8j", 0.1395, 0.1656, 0.0239]], "relaxed_in": "r²SCAN", "starting_structure": "a calculated one from the Materials Project", "slab": {"atoms": 132, "thickness_A": 18.3, "surface_cell": {"a": 9.11, "b": 18.04, "gamma": 103.4}}}, "values": {"surface_energy_J_per_m2": 0.38, "ionisation_energy_eV": 6.29, "electron_affinity_eV": 4.9, "ionisation_energy_hse06_eV": 6.76, "electron_affinity_hse06_eV": 4.8, "gap_at_face_eV": 1.38, "tensile_surface_stress_averaged_over_directions_N_per_m": 0.3, "outer_atoms_move_out_from_slab_middle_A": {"Ag": -0.42}}, "ground_state": {"method": "r²SCAN", "program": "dft", "energy_above_hull_meV_per_atom": 0, "magnetic_order": "none"}, "notes_on_the_results": {"notes": ["Relaxing forms new Ag–P bonds of 2.36 Å in place of severed ones.", "It moves Ag atoms by up to 2.8 Å, so the values are of a face that has rearranged, and may no longer end as it was cut.", "Another cut of this face, which the learned potential puts about as low or lower, wasn't calculated to the end or failed a check."]}, "run_times": {"this_property": ["The learned potential PET-OMat, first guess at the structure, which DFT may not use (22 atoms): 8 s on 4 vCPUs (Intel Xeon).", "The learned potential PET-OMat, screening and relaxations of candidate slabs, 4 runs: from 76 s (at most 128 atoms, 1 face) to 7.5 min (at most 128 atoms, 12 faces) on 16 vCPUs, summing to 18 min.", "r²SCAN single point, 21 runs: from 13 s (22 atoms, 80 k-points) to 8.6 min (110 atoms, 30 k-points, cell with vacuum) on 16 vCPUs, summing to 40 min.", "r²SCAN single point, 3 runs (22 atoms, 36 k-points): 24 to 26 s each on 4 vCPUs, summing to 74 s.", "r²SCAN relaxation in a fixed cell, 6 runs (cell with vacuum): from 45 s (44 atoms, 6 k-points, 17 steps) to 5.9 min (110 atoms, 12 k-points, 8 steps) on 16 vCPUs (AMD EPYC), summing to 16 min.", "r²SCAN single point with band energies, 2 runs (cell with vacuum): 7.0 min (132 atoms, 6 k-points, bands at 10 k-points) and 8.2 min (110 atoms, 30 k-points, bands at 14 k-points) on 16 vCPUs.", "r²SCAN single point with band energies, 2 runs (22 atoms, bands at 1 k-point): 15 s (18 k-points) and 20 s (36 k-points) on 4 vCPUs (AMD EPYC).", "HSE06 single point with band energies (22 atoms, 36 k-points, bands at 7 k-points): 61 s on 32 vCPUs (Intel Xeon).", "HSE06 single point, 2 runs (cell with vacuum): 4.1 min (88 atoms, 2 k-points) and 11 min (66 atoms, 6 k-points) on 16 vCPUs.", "Together these used 29 vCPU-hours.", "These runs were for 6 cuts of its faces together."]}}